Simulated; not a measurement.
{"material": "amorphous SiO₂/largely crystalline HfO₂ with an oxide layer of 50% La and 50% Sm", "family": "dipole layers between amorphous silica and largely crystalline hafnia", "design": {"dopant": "La", "codopant": "Sm", "share": 50}, "added_cations_1e14_per_cm2": {"La": 3.63, "Sm": 3.63}, "method": "Learned potentials made this structure. NEP89 quenched the two films, and PET-MAD relaxed them, and then, with every mass set to 25 u, melted the middle of the stack at 5000 K, held it at 3200 K for 4.5 ps, cooled it to 1400 K in 9 ps and then to 100 K, and relaxed it. r²SCAN in our DFT code at 500 eV (PAW, Γ point, dipole correction) then relaxed it for up to 12 steps, towards 0.12 eV/Å. Atoms tagged 0 stayed where the potentials put them, and those tagged 2 moved as one body. The undoped stacks' and crystalline oxides' values were calculated beforehand in our DFT code, with the same PAW files. A threshold shift is the vacuum step of a blank, which is the same stack with a layer of HfO₂, less this stack's. The learned potential is poor for open 4f shells, so it melted Y in place of Sm, and only the DFT relaxation tells the two apart. There Sm is trivalent, with its 4f electrons held in the core, so their levels are left out of the gap.", "check_against_measurements": "This method missed its check: for six elements, differences between mean shifts were 0.32 V off, where 0.25 was allowed and predicting no change gives 0.44. That supports a large change's direction, and not its size. The other quantities are unchecked. No measured shift was compared for Sm.", "limits": "There is no silicon channel, gate metal or fixed charge, and the layer was put at the interface by hand. The potentials have no explicit long-range electrostatics. PET-MAD's energies favour large dipoles more than r²SCAN's do, so it probably exaggerates differences between layers. The slab's free faces can set its gap. The melt's height is fixed by an assumed volume for each oxide, which the added thickness mostly repeats.", "note": "This is one small glass. Its step scatters from glass to glass by 0.6 to 1.2 V, depending on the layer, so only the mean of many is a prediction. A state's shares are as our DFT code divides it among the atoms, and another division would give other shares.", "caution": "Some of these results are doubtful; see the notes after them.", "zero_of_the_shifts": "The blank only adds HfO₂ to HfO₂, which should shift nothing, yet its vacuum step lies 0.26 ± 0.05 V from that of the stack with no layer, for an unknown cause. So the zero of these shifts is unsure by about that much, and those from the blank were mostly more negative than the measured ones.", "threshold_shift_of_all_cells_V": {"mean": -0.546, "standard_error": 0.072, "cells": 128, "mean_from_the_stack_with_no_layer": -0.282}, "r2SCAN": {"vacuum_step_hafnia_less_silica_eV": -1.207, "slab_gap_eV": 3.348, "highest_filled_state_shares": {"O": 0.93, "Si": 0.07, "Hf": 0.0, "Sm": 0.0, "La": 0.0}, "lowest_empty_state_shares": {"O": 0.46, "Si": 0.01, "Hf": 0.42, "Sm": 0.04, "La": 0.06}, "threshold_shift_V": -0.634, "largest_force_left_eV_per_angstrom": 0.329, "dopants": {"La": {"effective_coordination_number": 5.41, "oxygen_bond_angstrom": 2.404, "share_of_its_oxygens_on_Si": 0.48, "share_of_its_oxygens_on_Hf": 0.57}, "Sm": {"effective_coordination_number": 5.45, "oxygen_bond_angstrom": 2.344, "share_of_its_oxygens_on_Si": 0.55, "share_of_its_oxygens_on_Hf": 0.45}}, "Si_O_Si_bridges": 42, "oxygens_on_one_Si": 12, "O_O_bonds": 0}, "structure_from_the_learned_potentials": {"cell_angstrom": [10.5, 10.5, 30.0], "elements": "O Si O Si O O Si Si O Si O Si O O O O Si O O O O Si Si O O O Si O O O O O Si O O O O Si O O O O Si O O Si Si Si O O O Si O O Si O O O O O O Si Si O O O O O Si Si Si Si O Hf O O Hf O O O Hf Hf O O O Hf O Hf O Hf O O Hf O O O O Hf O O O O O Hf Hf O O Hf Hf O O Hf Hf O Hf O O Hf O O O O O O O O Hf O Hf O Hf O O O O O O Hf O O O Hf Hf Hf Sm O O O O Sm Sm O Sm O O O O O La La O O La La", "tags": "00111000011111000101011110011001010101110110101111110011011000000000001111222222211212111121222212111111212122222222212111122221112212121111211111111111111111111111", "positions_angstrom": [[10.264, 2.8, 5.682], [2.263, 7.018, 7.227], [6.387, 7.189, 14.997], [6.97, 0.354, 12.565], [3.227, 6.872, 11.366], [3.798, 2.827, 8.472], [10.419, 5.594, 7.722], [8.931, 3.667, 6.191], [3.517, 6.931, 6.224], [7.529, 6.639, 13.978], [2.39, 1.357, 10.6], [3.662, 2.256, 10.055], [7.532, 4.099, 11.731], [4.539, 8.792, 10.131], [2.628, 7.058, 8.807], [5.298, 7.05, 8.047], [6.586, 6.3, 8.64], [8.987, 0.516, 8.926], [7.691, 7.498, 8.705], [8.775, 6.275, 10.764], [1.378, 5.684, 7.043], [1.784, 0.025, 11.354], [4.465, 1.538, 14.406], [9.305, 2.772, 10.322], [0.162, 0.183, 11.104], [4.754, 1.205, 6.53], [3.985, 2.627, 6.867], [6.488, 10.073, 11.242], [2.392, 5.005, 12.98], [5.816, 10.239, 8.501], [1.142, 0.468, 6.312], [8.069, 0.804, 16.04], [9.658, 3.0, 8.752], [3.484, 2.523, 13.559], [2.437, 2.69, 6.319], [4.892, 4.689, 13.465], [10.167, 6.987, 8.499], [7.355, 5.626, 11.282], [4.831, 1.173, 10.339], [7.948, 8.326, 16.984], [7.506, 3.908, 5.405], [2.147, 9.079, 10.687], [5.402, 10.173, 10.043], [3.308, 9.922, 7.622], [9.617, 3.353, 13.039], [5.055, 7.336, 6.46], [10.114, 10.198, 9.568], [9.053, 7.384, 9.579], [6.269, 5.73, 10.11], [7.967, 1.578, 12.26], [9.546, 8.733, 10.298], [2.412, 6.702, 12.744], [1.452, 8.335, 6.718], [1.031, 9.946, 8.719], [3.143, 7.949, 10.128], [3.787, 3.512, 11.128], [5.306, 8.948, 6.236], [0.873, 7.188, 12.802], [6.868, 6.537, 12.517], [5.923, 6.235, 5.595], [10.247, 4.506, 8.904], [1.723, 9.815, 7.297], [6.281, 4.722, 6.166], [6.855, 5.044, 7.655], [4.933, 3.802, 6.238], [8.547, 2.899, 7.574], [9.44, 5.187, 6.501], [0.447, 2.175, 8.167], [0.943, 2.064, 6.598], [4.836, 10.209, 7.195], [3.694, 3.928, 12.714], [8.699, 2.943, 11.774], [7.825, 3.825, 16.99], [0.666, 9.319, 19.019], [0.742, 6.383, 24.532], [0.737, 8.825, 24.594], [9.492, 2.437, 24.171], [2.488, 6.432, 22.573], [4.238, 6.382, 24.53], [2.489, 1.185, 22.589], [2.488, 7.678, 24.162], [4.14, 2.941, 17.579], [9.353, 5.271, 18.685], [9.488, 9.157, 22.78], [5.692, 3.027, 18.774], [5.991, 2.437, 24.171], [4.348, 0.05, 20.941], [5.702, 1.558, 20.413], [3.327, 1.146, 18.438], [2.44, 4.12, 20.436], [5.986, 6.436, 22.572], [2.186, 3.909, 18.406], [0.741, 5.019, 23.055], [2.489, 3.903, 22.774], [7.74, 8.825, 24.595], [0.74, 3.581, 24.59], [7.976, 0.017, 20.958], [9.489, 7.681, 24.164], [3.856, 2.586, 20.622], [7.739, 7.436, 20.667], [5.319, 8.077, 19.54], [6.68, 5.72, 18.593], [0.199, 2.262, 16.478], [9.421, 6.254, 20.488], [4.239, 10.271, 23.071], [0.605, 10.488, 20.82], [9.492, 6.433, 22.576], [0.216, 3.833, 17.72], [7.74, 10.273, 23.074], [5.991, 3.907, 22.776], [7.74, 1.139, 24.548], [2.49, 2.434, 24.172], [0.739, 10.271, 23.072], [9.493, 3.903, 22.772], [7.743, 5.019, 23.053], [0.743, 1.138, 24.548], [4.237, 8.823, 24.592], [9.458, 1.401, 20.457], [4.24, 1.137, 24.547], [9.472, 2.815, 18.97], [4.216, 5.242, 20.826], [7.943, 5.209, 14.666], [0.744, 5.207, 20.893], [5.99, 9.161, 22.784], [7.743, 3.582, 24.586], [5.99, 1.189, 22.589], [5.988, 7.679, 24.162], [4.098, 4.649, 16.637], [9.976, 0.429, 16.495], [9.642, 0.165, 18.647], [4.239, 5.019, 23.055], [2.488, 9.158, 22.78], [7.738, 4.986, 20.881], [9.49, 1.184, 22.59], [4.359, 8.844, 16.806], [7.738, 6.384, 24.526], [2.538, 9.364, 19.576], [2.534, 0.96, 20.434], [10.079, 7.79, 19.402], [8.975, 7.35, 13.942], [4.239, 3.58, 24.588], [7.631, 3.864, 19.046], [4.296, 9.561, 18.632], [5.957, 6.393, 20.366], [2.205, 9.392, 15.004], [1.059, 9.61, 17.08], [3.858, 0.154, 14.849], [5.059, 2.224, 15.789], [3.06, 7.346, 14.123], [9.914, 9.131, 12.887], [4.518, 6.014, 15.143], [10.387, 5.193, 16.261], [8.244, 6.114, 16.91], [5.941, 0.258, 18.81], [10.492, 10.009, 14.783], [7.552, 2.393, 20.483], [1.863, 10.196, 12.925], [5.853, 1.138, 13.553], [10.403, 5.262, 13.986], [7.662, 9.11, 19.201], [1.168, 2.477, 20.505], [7.727, 9.77, 13.471], [6.47, 9.516, 15.699], [7.509, 2.839, 15.068]]}, "structure_after_r2SCAN": {"cell_angstrom": [10.5, 10.5, 30.0], "elements": "O Si O Si O O Si Si O Si O Si O O O O Si O O O O Si Si O O O Si O O O O O Si O O O O Si O O O O Si O O Si Si Si O O O Si O O Si O O O O O O Si Si O O O O O Si Si Si Si O Hf O O Hf O O O Hf Hf O O O Hf O Hf O Hf O O Hf O O O O Hf O O O O O Hf Hf O O Hf Hf O O Hf Hf O Hf O O Hf O O O O O O O O Hf O Hf O Hf O O O O O O Hf O O O Hf Hf Hf Sm O O O O Sm Sm O Sm O O O O O La La O O La La", "tags": "00111000011111000101011110011001010101110110101111110011011000000000001111222222211212111121222212111111212122222222212111122221112212121111211111111111111111111111", "positions_angstrom": [[10.264, 2.8, 5.682], [2.263, 7.018, 7.227], [6.843, 7.142, 15.072], [7.083, 0.175, 12.41], [3.385, 6.784, 11.286], [3.798, 2.827, 8.472], [10.419, 5.594, 7.722], [8.931, 3.667, 6.191], [3.517, 6.931, 6.224], [7.778, 6.487, 13.934], [2.502, 1.291, 10.451], [3.782, 2.244, 10.049], [7.647, 4.077, 11.687], [4.407, 8.876, 10.096], [2.628, 7.058, 8.807], [5.298, 7.05, 8.047], [6.586, 6.3, 8.64], [8.993, 0.615, 8.936], [7.691, 7.498, 8.705], [8.829, 6.323, 10.762], [1.378, 5.684, 7.043], [1.866, 0.015, 11.256], [4.669, 1.317, 14.338], [9.441, 2.783, 10.33], [0.24, 0.224, 11.049], [4.754, 1.205, 6.53], [3.985, 2.627, 6.867], [6.495, 9.852, 11.164], [2.602, 4.822, 12.91], [5.816, 10.239, 8.501], [1.142, 0.468, 6.312], [8.277, 0.716, 15.742], [9.658, 3.0, 8.752], [3.692, 2.323, 13.518], [2.437, 2.69, 6.319], [5.083, 4.539, 13.61], [10.167, 6.987, 8.499], [7.426, 5.608, 11.272], [4.966, 1.181, 10.367], [8.699, 8.599, 16.636], [7.506, 3.908, 5.405], [2.005, 8.937, 10.716], [5.396, 10.151, 10.031], [3.308, 9.922, 7.622], [9.558, 3.032, 13.036], [5.055, 7.336, 6.46], [10.125, 10.272, 9.541], [9.054, 7.416, 9.55], [6.325, 5.725, 10.118], [7.896, 1.44, 11.908], [9.528, 8.796, 10.209], [2.717, 6.497, 12.722], [1.452, 8.335, 6.718], [1.031, 9.946, 8.719], [3.112, 7.91, 10.136], [3.972, 3.442, 11.159], [5.306, 8.948, 6.236], [1.194, 7.04, 12.831], [6.97, 6.48, 12.544], [5.923, 6.235, 5.595], [10.247, 4.506, 8.904], [1.723, 9.815, 7.297], [6.281, 4.722, 6.166], [6.855, 5.044, 7.655], [4.933, 3.802, 6.238], [8.547, 2.899, 7.574], [9.44, 5.187, 6.501], [0.447, 2.175, 8.167], [0.943, 2.064, 6.598], [4.836, 10.209, 7.195], [3.946, 3.785, 12.778], [8.69, 2.804, 11.709], [8.761, 3.544, 16.72], [1.095, 9.027, 18.723], [1.256, 6.091, 24.182], [1.251, 8.533, 24.244], [10.006, 2.145, 23.821], [3.002, 6.14, 22.223], [4.752, 6.09, 24.18], [3.003, 0.893, 22.239], [3.002, 7.386, 23.812], [4.55, 2.616, 17.577], [9.935, 5.019, 18.377], [10.002, 8.865, 22.43], [6.412, 2.572, 18.358], [6.505, 2.145, 23.821], [4.856, -0.229, 20.573], [6.363, 1.158, 20.002], [3.665, 0.617, 18.078], [2.853, 3.827, 20.052], [6.5, 6.144, 22.222], [2.487, 3.518, 18.076], [1.255, 4.727, 22.705], [3.003, 3.611, 22.424], [8.254, 8.533, 24.245], [1.253, 3.289, 24.24], [8.293, -0.196, 20.607], [10.003, 7.389, 23.814], [4.383, 2.294, 19.862], [8.218, 7.112, 20.38], [5.792, 7.707, 19.245], [7.261, 5.463, 18.217], [0.504, 1.737, 16.266], [9.925, 5.962, 20.152], [4.753, 9.979, 22.721], [1.113, 10.203, 20.504], [10.006, 6.141, 22.226], [0.531, 3.443, 17.223], [8.254, 9.981, 22.724], [6.505, 3.615, 22.426], [8.254, 0.847, 24.198], [3.004, 2.142, 23.822], [1.253, 9.979, 22.722], [10.007, 3.611, 22.422], [8.256, 4.727, 22.703], [1.256, 0.846, 24.198], [4.751, 8.531, 24.242], [9.982, 1.149, 20.146], [4.754, 0.845, 24.197], [10.068, 2.6, 18.795], [4.731, 4.895, 20.486], [8.158, 5.044, 14.59], [1.242, 4.943, 20.568], [6.504, 8.869, 22.434], [8.257, 3.29, 24.236], [6.504, 0.897, 22.239], [6.502, 7.387, 23.812], [4.736, 4.423, 16.891], [10.076, -0.06, 16.249], [10.048, -0.098, 18.456], [4.753, 4.727, 22.705], [3.002, 8.866, 22.43], [8.264, 4.688, 20.53], [10.004, 0.892, 22.24], [4.7, 8.242, 16.587], [8.251, 6.092, 24.176], [2.962, 8.907, 19.319], [3.036, 0.634, 20.067], [10.448, 7.518, 19.006], [9.257, 7.097, 13.858], [4.752, 3.288, 24.238], [8.209, 3.586, 18.707], [4.683, 9.123, 18.359], [6.457, 6.034, 20.032], [2.424, 9.126, 14.765], [1.329, 9.212, 16.798], [4.178, -0.112, 14.81], [5.294, 2.001, 15.686], [3.458, 7.124, 14.022], [10.114, 8.868, 12.634], [4.865, 6.073, 15.507], [10.928, 4.995, 15.844], [8.943, 6.107, 16.65], [6.365, -0.164, 18.355], [10.685, 9.72, 14.54], [8.108, 2.148, 20.196], [2.121, 10.277, 12.805], [6.04, 0.924, 13.47], [10.624, 4.99, 13.648], [8.119, 8.791, 18.948], [1.705, 2.17, 20.306], [7.918, 9.613, 13.268], [6.755, 9.514, 15.515], [7.647, 2.754, 14.94]]}, "notes_on_the_results": {"known_limit": "Where our DFT code holds a lanthanide's 4f shell in the core, it uses pslibrary's PAW files with an added f projector. That projector was set by agreement with VASP, so a repeat in VASP isn't wholly independent. "}, "run_times": ["melt and quench of 2 cells with the learned potential PET-MAD, 64 runs (164 atoms): 2,513 to 6,662 s each on 4 vCPUs (AMD EPYC, Intel Xeon).", "r²SCAN relaxation in our DFT code, 128 runs (164 atoms): 166 to 1,082 s each on 16 vCPUs (AMD EPYC, Intel Xeon).", "HSE06 single point in our DFT code, 4 runs (164 atoms): 564 to 1,004 s each on 16 vCPUs (AMD EPYC, Intel Xeon)."]}